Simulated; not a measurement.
{"formula": "LuVO4", "space_group": "I4_1/a", "property": "surface energy and band edges", "of": {"face": "(1 1 2)", "termination": "O, with 2 O at 0.93 Å beneath it as cut"}, "method": {"name": "r²SCAN on a slab, with HSE06 for the band edges that are marked so", "program": "dft", "known_error": "In our tests on ten faces, ionisation energies were on average 0.4 eV off in HSE06 and 0.8 in r²SCAN, and up to 1.1 and 1.7 too low (MgO), and seven faces' affinities 0.3 and 0.4 eV off on average, and up to 0.9 and 1.2; the surface energy is untested."}, "notes": ["The band edges are the crystal's own, and leave out the face's states in the gap.", "The cut isn't flat, but goes round some atoms.", "The cut breaks 17.4 Lu–O (2.30 to 2.34 Å) bonds per nm², for the two new faces together.", "The slab is bare and stoichiometric. A learned potential (PET-OMat) chose its cut and starting positions, from which r²SCAN relaxed it, with its middle held. A reconstruction may have been missed.", "The remaining notes are on the crystal's structure and ground state.", "A real form can lie above another if it is made at high pressure or temperature. DFT can also misrank two forms, as r²SCAN puts rutile above anatase, and hcp Co above bcc.", "In our tests on thirteen oxides of pentavalent V, the gap in r²SCAN was from 13% narrower than the measured one to 30% wider, and more often wider."], "values": {"surface_energy_J_per_m2": 1.06, "ionisation_energy_eV": 7.74, "electron_affinity_eV": 4.79, "ionisation_energy_hse06_eV": 8.48, "electron_affinity_hse06_eV": 4.3, "gap_at_face_eV": 2.66, "filled_surface_states_above_valence_top_eV": 0.28, "tensile_surface_stress_averaged_over_directions_N_per_m": 1.0, "outer_atoms_move_out_from_slab_middle_A": {"O": -0.07}}, "structure": {"origin_choice": 2, "cell": {"a": 4.97, "c": 10.992}, "sites": [["Lu", "4a", 0, 0.25, 0.125], ["V", "4b", 0, 0.25, 0.625], ["O", "16f", 0.1502, 0.006, 0.2938]], "relaxed_in": "r²SCAN", "starting_structure": "a calculated one from the Materials Project", "slab": {"atoms": 72, "thickness_A": 17.8, "surface_cell": {"a": 6.52, "b": 7.03, "gamma": 90.0}}}, "ground_state": {"method": "r²SCAN", "program": "dft", "energy_above_hull_meV_per_atom": 21, "magnetic_order": "none"}, "notes_on_the_results": {"notes": ["The remaining notes are on the crystal's structure and ground state.", "The crystal lies 21 meV per atom above another structure of this formula, a measured one (COD 9013518) in space group I4_1/amd."]}, "run_times": {"this_property": ["The learned potential PET-OMat, first guess at the structure, which DFT may not use (12 atoms): 9 s on 4 vCPUs (Intel Xeon).", "The learned potential PET-OMat, screening and relaxations of candidate slabs, 3 runs (at most 128 atoms): from 2.2 min (1 face) to 10 min (12 faces) on 16 vCPUs (AMD EPYC), summing to 15 min.", "r²SCAN relaxation in a fixed cell, 6 runs (cell with vacuum): from 48 s (24 atoms, 16 k-points, 5 steps) to 4.1 min (72 atoms, 9 k-points, 6 steps) on 16 vCPUs (AMD EPYC), summing to 13 min.", "r²SCAN single point, 7 runs: from 6 s (12 atoms, 5×5×5 k-mesh) to 57 s (48 atoms, 4 k-points, cell with vacuum) on 4 vCPUs (AMD EPYC), summing to 2.8 min.", "r²SCAN single point, 5 runs (cell with vacuum): from 20 s (36 atoms, 25 k-points) to 63 s (72 atoms, 12 k-points) on 16 vCPUs (AMD EPYC), summing to 3.6 min.", "r²SCAN single point with band energies, 3 runs (cell with vacuum): from 38 s (36 atoms, 25 k-points, bands at 38 k-points) to 1.9 min (72 atoms, 12 k-points, bands at 20 k-points) on 16 vCPUs (AMD EPYC), summing to 4.4 min.", "r²SCAN single point with band energies (12 atoms, 75 k-points, bands at 1 k-point): 6 s on 4 vCPUs (AMD EPYC).", "HSE06 single point with band energies (12 atoms, 75 k-points, bands at 2 k-points): 52 s on 16 vCPUs (Intel Xeon).", "HSE06 single point, 3 runs (cell with vacuum): from 77 s (24 atoms, 9 k-points) to 10 min (48 atoms, 4 k-points) on 16 vCPUs (AMD EPYC), summing to 18 min.", "Together these used 15 vCPU-hours.", "These runs were for 3 cuts of its faces together."]}}